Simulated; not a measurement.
{"formula": "LiCaCoF6", "space_group": "C2/c", "property": "dielectric response", "method": {"name": "r²SCAN+U (U = 2.3 eV on Co) finite displacements for the vibrations and the Born charges, by forces and Berry phases, and HSE06 perturbation theory for the electronic permittivity, at 0 K, in its magnetic order", "program": "dft", "known_error": "In our tests of this method on magnetic insulators in which HSE06 gave a value, most of them with a U, the electronic permittivity was typically 5% from the measured one (12 crystals, whose mean errors reached 10%), and the static one typically 7% (15, many measured at room temperature, whose mean errors reached 21%)."}, "notes": ["Perturbation theory here doesn't take r²SCAN with spin, so the electronic permittivity is HSE06's, on the same structure.", "The indices and the reflectance, at normal incidence, hold well below the gap and above the vibrations, and the polarisability is by Clausius and Mossotti's relation. A single permittivity is a mean over directions, and the single index and the reflectance follow from the mean electronic permittivity. The principal indices are listed lowest first, and the birefringence is their spread.", "Tensors have x along a and y in the plane of a and b, and a Born tensor is that of the atom at its site's listed position, with a row for each direction of the field. An element's sites are numbered in the structure's order.", "The listed frequencies are harmonic, at Γ and transverse, with each degenerate set given once, and a negative one is imaginary. Stability away from Γ wasn't calculated.", "The remaining notes are on the crystal's structure and ground state.", "In our tests on five chlorides and bromides, the gap in r²SCAN with a U was up to 1.5 eV too narrow. We have tested no fluoride, whose gap may be several eV too narrow.", "r²SCAN+U can choose the wrong magnetic order, or give one to a crystal that really has none.", "With a U, an order of the d orbitals can distort a crystal far more than it really does."], "caution": "Some of these results are doubtful; see the notes after them.", "values": {"static_permittivity": null, "electronic_permittivity": 2.26, "ionic_permittivity": null, "refractive_index": 1.5, "principal_refractive_indices": [1.49, 1.509, 1.512], "birefringence": 0.022, "reflectance_below_the_gap": 0.041, "electronic_polarisability_Å3_per_formula_unit": 7.74, "static_permittivity_tensor": null, "electronic_permittivity_tensor": [[2.27, 0, 0.02], [0, 2.29, 0], [0.02, 0, 2.23]], "born_charges_e": [{"site": "Li", "mean": 1.04, "tensor": [[1.15, 0, -0.01], [0, 1.19, 0], [0.01, 0, 0.79]]}, {"site": "Ca", "mean": 2.56, "tensor": [[2.45, -0.23, 0.02], [0.27, 2.43, 0.02], [0, 0.01, 2.8]]}, {"site": "Co", "mean": 3.1, "tensor": [[3.13, 0, 0.07], [0, 3.29, 0], [0.08, 0, 2.88]]}, {"site": "F1", "mean": -1.14, "tensor": [[-1.11, -0.33, -0.44], [-0.26, -1.24, -0.31], [-0.4, -0.3, -1.06]]}, {"site": "F2", "mean": -1.1, "tensor": [[-0.88, 0.13, -0.04], [0.18, -1.35, 0.51], [-0.07, 0.51, -1.07]]}, {"site": "F3", "mean": -1.11, "tensor": [[-1.38, -0.09, 0.45], [-0.07, -0.87, 0.18], [0.42, 0.21, -1.1]]}], "infrared_active_frequencies_cm-1": [-63, 117, 117, 126, 150, 160, 180, 183, 215, 221, 233, 239, 244, 272, 279, 295, 330, 332, 336, 370, 387, 395, 408, 464, 473, 497, 551], "permittivity_that_each_adds": null, "other_optical_frequencies_cm-1": [76, 91, 116, 123, 151, 159, 204, 208, 220, 245, 248, 268, 269, 322, 324, 328, 331, 381, 396, 410, 477, 480, 537, 595], "highest_polar_longitudinal_frequency_cm-1": 615}, "structure": {"cell": {"a": 5.115, "b": 8.706, "c": 9.84, "beta": 90.2}, "sites": [["Li", "4e", 0, 0.3306, 0.25], ["Ca", "4a", 0, 0, 0], ["Co", "4e", 0, 0.6668, 0.25], ["F", "8f", 0.1446, 0.493, 0.8599], ["F", "8f", 0.1697, 0.1849, 0.8611], ["F", "8f", 0.1872, 0.1744, 0.3602]], "relaxed_in": "r²SCAN+U (U = 2.3 eV on Co)", "starting_structure": "a calculated one from the Materials Project"}, "ground_state": {"method": "r²SCAN+U", "program": "dft", "energy_above_hull_meV_per_atom": 7, "magnetic_order": "antiferromagnetic", "kind_of_order_is_decided_in_this_method": false}, "notes_on_the_results": {"notes": ["The static permittivity is too unsure to count as a result. A vibration at Γ is imaginary, at 63i cm⁻¹, so in r²SCAN+U the crystal would distort, unless zero-point motion or heat holds it. The ions' response holds only at a minimum. Moving the atoms along the vibration at 63i cm⁻¹ would lower the space group to Cc. From the electrons and the real vibrations alone, the static permittivity would be 8.04 along b, and from 6.57 to 7.22 in the plane of a and c, with a mean of 7.28. That leaves out a polar vibration that came out imaginary or at zero, so a real crystal's value may be far higher for a field along that vibration's dipole.", "The lowest optical vibration's kinetic energy is 84% F, and the highest one's 59% F, 30% Co and 11% Li.", "By site, the lowest vibration's kinetic energy is 46% F1 and 30% F2.", "The structure's symmetry forbids piezoelectricity.", "For comparison, the crystal was relaxed again and calculated wholly in PBEsol, with a U of 3.32 eV on Co. Its volume there is 0.3% larger. Its gap on the k-mesh is then 2.00 eV. That gives a mean electronic permittivity of 2.58 and no firm static one, with the lowest vibration at 118i cm⁻¹. That relaxation, and any run in PBEsol with phonons or Berry phases, count in this record's times, but not in its values.", "The remaining notes are on the crystal's structure and ground state.", "The crystal's relaxation began in space group P-31c with 18 atoms in the primitive cell, and didn't keep that symmetry.", "The magnetic order is undecided, since the lowest states are too close to rank with confidence.", "The gap depends on the order: in r²SCAN+U and on the same k-points, another state, with a net moment of 4.0 μB per formula unit, has a gap that is 0.06 eV narrower."]}, "run_times": {"this_property": ["r²SCAN+U finite-difference Γ-point phonons with their ground state (18 atoms, 75 k-points, spin-polarised): 17 min on 16 vCPUs (AMD EPYC).", "r²SCAN+U single point with Berry-phase polarisation, 28 runs (18 atoms, 108 k-points, spin-polarised): 13 to 35 s each on 16 vCPUs (AMD EPYC), summing to 13 min.", "HSE06 single point (18 atoms, 24 k-points, spin-polarised): 2.8 min on 16 vCPUs (AMD EPYC).", "HSE06 DFPT permittivity and Born charges with their ground state (18 atoms, 24 k-points, further k-points of its own for the field's response, spin-polarised): 3.1 min on 32 vCPUs (AMD EPYC).", "PBEsol+U single point, 4 runs (18 atoms, spin-polarised): from 14 s (24 k-points, light settings) to 25 s (42 k-points) on 4 vCPUs (AMD EPYC), summing to 76 s.", "PBEsol+U search for the lowest filling of the orbitals, 2 runs (18 atoms, 12 k-points, spin-polarised, light settings): 12 to 19 s each on 4 vCPUs (AMD EPYC).", "PBEsol+U relaxation, 2 runs (18 atoms, spin-polarised): 17 s (42 k-points, 8 steps) and 27 s (180 k-points, 2 steps) on 16 vCPUs (AMD EPYC).", "PBEsol+U single point with band energies, 2 runs (18 atoms, 180 k-points, spin-polarised): 24 s (bands at 25 k-points) and 26 s (bands at 79 k-points) on 16 vCPUs (AMD EPYC).", "PBEsol+U DFPT Γ-point phonons, permittivity and Born charges with their ground state (18 atoms, 75 k-points, 144-point k-mesh for the field's response in a reduced basis, spin-polarised): 29 min on 16 vCPUs (AMD EPYC).", "Together these used 19 vCPU-hours."]}}